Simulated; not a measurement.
{"formula": "BaZn3Sn4O12", "space_group": "Im-3", "property": "lattice thermal conductivity", "of": {"temperature_K": 600}, "method": {"name": "the phonons' Boltzmann equation with three-phonon, four-phonon and isotope scattering, and wave-like tunnelling between branches, on forces from r²SCAN", "program": "The DFT code, phono3py 4.13 and FourPhonon 1.3, with our own scripts for the force constants", "known_error": "In our test of r²SCAN near 300 K on 7 crystals with such strongly damped phonons, it was typically a factor of 1.4 from the measured value, and mostly too low."}, "notes": ["The crystal is taken as perfectly ordered, and any mixing of its elements on one kind of site, as in a solid solution, would usually lower the conductivity, and greatly if their masses differ widely.", "The conductivity is a mean over directions, for the perfect lattice as it is at 0 K, whether or not that survives to this temperature.", "The force constants were fitted to the forces in 50 randomly displaced supercells, with Born charges found by perturbation theory with r²SCAN.", "The strongest bonds set the cubic forces' share, which says little of a loosely held atom.", "The carriers' medians are weighted by the heat that each mode carries, and that of the free path needn't be the product of the other two. These medians follow whichever modes still carry the heat, so more scattering can raise them.", "Branches are counted from the lowest at each wavevector.", "The phonons' mesh has 343 wavevectors, and a listed mode's share of the heat is that of all its equivalent wavevectors together. The modes nearest Γ also stand for the longer waves that the mesh misses, so their shares, and those of the lowest frequencies, depend on the mesh.", "Tunnelling between branches is in the conductivity, and is left out of the shares of the heat and of the medians.", "Wavevectors q are in the reciprocal axes of the conventional cell.", "The values leave out spin–orbit coupling.", "The remaining notes are on the crystal's structure and ground state.", "The gap of an oxide of Zn, Cd, In or tetravalent Sn in r²SCAN is often half the real one."], "caution": "Some of these results are doubtful; see the notes after them.", "values": {"conductivity_W_per_m_K": 3.3, "isotopically_pure_conductivity_W_per_m_K": 3.4, "conductivity_in_100_nm_grains_W_per_m_K": 2.8, "frequency_below_which_heat_is_carried_in_100_nm_grains_cm-1": {"50%": 95, "90%": 270}, "percent_of_heat_by_the_lowest_three_branches_in_100_nm_grains": 36, "lattice_thermal_diffusivity_mm2_per_s": 1.0, "isochoric_heat_capacity_MJ_per_m3_K": 3.28, "heat_carriers": {"median_free_path_nm": 11, "median_speed_km_per_s": 2.9, "median_lifetime_ps": 3.0, "percent_of_heat_capacity_that_carries_half_the_heat": 0.78}, "frequency_below_which_heat_is_carried_cm-1": {"50%": 83, "90%": 237}, "percent_of_heat_by_frequency_cm-1": {"0 to 50": 24, "50 to 100": 38, "100 to 150": 13, "150 to 200": 10, "200 to 250": 5, "250 to 300": 3, "300 to 350": 1, "350 to 400": 0, "over 400": 5}, "percent_of_heat_by_branch": {"1": 18, "2": 13, "3": 15, "4": 6, "5": 6, "6": 12, "7 to 60": 31}, "modes_that_carry_the_most_heat": [{"branch": 3, "at": "q = (1/7, 1/7, 0)", "equivalent_wavevectors": 12, "frequency_cm-1": 55, "speed_km_per_s": 6.0, "lifetime_ps": 8.7, "percent_of_heat": 13.5}, {"branch": 1, "at": "q = (1/7, 1/7, 0)", "equivalent_wavevectors": 12, "frequency_cm-1": 28, "speed_km_per_s": 3.1, "lifetime_ps": 26, "percent_of_heat": 10.8}, {"branch": 6, "at": "q = (2/7, 1/7, 1/7)", "equivalent_wavevectors": 24, "frequency_cm-1": 95, "speed_km_per_s": 5.5, "lifetime_ps": 3.2, "percent_of_heat": 6.2}, {"branch": 2, "at": "q = (1/7, 1/7, 0)", "equivalent_wavevectors": 12, "frequency_cm-1": 33, "speed_km_per_s": 3.5, "lifetime_ps": 12, "percent_of_heat": 6.2}, {"branch": 1, "at": "q = (2/7, 1/7, 1/7)", "equivalent_wavevectors": 24, "frequency_cm-1": 49, "speed_km_per_s": 2.8, "lifetime_ps": 6.4, "percent_of_heat": 3.2}, {"branch": 2, "at": "q = (2/7, 1/7, 1/7)", "equivalent_wavevectors": 24, "frequency_cm-1": 50, "speed_km_per_s": 2.6, "lifetime_ps": 5.7, "percent_of_heat": 2.5}, {"branch": 2, "at": "q = (2/7, 0, 0)", "equivalent_wavevectors": 6, "frequency_cm-1": 39, "speed_km_per_s": 3.0, "lifetime_ps": 14, "percent_of_heat": 2.1}, {"branch": 1, "at": "q = (2/7, 0, 0)", "equivalent_wavevectors": 6, "frequency_cm-1": 39, "speed_km_per_s": 3.0, "lifetime_ps": 12, "percent_of_heat": 2.0}], "heat_capacity_weighted_anharmonic_linewidth_percent_of_frequency": 4.5, "cubic_forces_at_classical_thermal_displacements_percent_of_harmonic": 22, "four_phonon_percent_of_heat_carrying_phonons_scattering": 14, "tunnelling_percent_of_conductivity": 23}, "structure": {"cell": {"a": 7.794}, "sites": [["Ba", "2a", 0, 0, 0], ["Zn", "6b", 0, 0.5, 0.5], ["Sn", "8c", 0.25, 0.25, 0.25], ["O", "24g", 0, 0.1814, 0.3104]], "relaxed_in": "r²SCAN", "starting_structure": "a calculated one from the Alexandria database"}, "ground_state": {"method": "r²SCAN", "program": "dft", "energy_above_hull_meV_per_atom": 79, "magnetic_order": "none"}, "notes_on_the_results": {"notes": ["The conductivity would be 15% higher without four-phonon scattering, and 1% higher in the relaxation-time approximation.", "Our own correction for the longest sound waves, which phono3py's mesh samples poorly, gives 12% of the conductivity.", "The grains' walls are taken to scatter every phonon. The conductivity in grains includes 0.77 W/(m K) of tunnelling, which was calculated again with the walls' scattering added to the modes' widths.", "Tunnelling isn't calculated again for the mean values without four-phonon scattering and with one isotope of each element, but is held at 0.76 W/(m K).", "By the fitted force constants, the lowest optical mode at Γ is 55 cm⁻¹, with 81% of its kinetic energy on Zn; and the lowest mode of the waves that double the cell, at N, is 62 cm⁻¹, moving the atoms mostly across the wavevector, with 86% of its kinetic energy on Zn. A mode can be low because its atoms are heavy, so these shares needn't show which atom is held most loosely.", "At 600 K its phonons are strongly damped. Heat then also shifts their frequencies, which is left out, and can change the value by a third or more.", "A separate calculation of its harmonic spectrum, by frozen waves, found no imaginary mode at its own wavevectors."]}, "run_times": {"this_property": ["Drawing of randomly displaced supercells: 1 s on 4 vCPUs (AMD EPYC).", "r²SCAN single point, 54 runs: from 6 s (60 atoms, 9 k-points) to 54 s (100 atoms, 12 k-points) on 16 vCPUs, summing to 19 min.", "r²SCAN DFPT permittivity and Born charges with their ground state (20 atoms, 4×4×4 k-mesh, further k-points of its own for the field's response): 25 s on 16 vCPUs (Intel Xeon).", "phono3py and FourPhonon, phonon Boltzmann transport with three-phonon scattering and randomly sampled four-phonon processes, after a fit of force constants to given forces (20 atoms, 343 three-phonon q-points): 2.0 min on 16 vCPUs (Intel Xeon).", "Together these used 5.7 vCPU-hours."]}}